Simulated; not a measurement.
{"title": "The resistivity that Pd2Al3's own point defects add", "method": "Plane-wave PAW DFT, at 570 eV with a Fermi–Dirac smearing of 0.1 eV. In a small cell of 90 sites, r²SCAN relaxed each defect from one or more shaken starts with no symmetry, and the lowest end was searched for lower electronic and magnetic states in each functional but LAK, which is run without spin, and only where r²SCAN finds no moment. A moment that gains under 0.01 eV is dropped. That form, and up to two within 0.2 eV of it, were then relaxed with their symmetry held in a large cell of 180 sites at the crystal's own lattice, which chose between them. The resistivity is that of a lone defect in the infinite metal, to all orders in the large cell's self-consistent potential (on 3×3×3 k-points), and is averaged over its equivalent sites and orientations. One at.% is one defect for each 100 of the crystal's atoms. PBEsol, RPBE and LAK take the same structure, scaled to their own volume of the crystal. It's the cold, dilute limit, with no phonons, clusters or Kondo effect, and with no spin–orbit coupling unless that is named.", "our tests": "In our r²SCAN tests on about ten symmetric defects in six good metals, a denser mesh or a smearing of 0.04 eV changed the resistivity by at most 2%, and a cell of half the size by at most 4% (or 5% for one very weak scatterer). On 28 impurities' places, about twice as many fresh starts of the same kinds found nothing lower by more than about 0.01 eV, but other kinds of start often did. The functionals' spread is no bound on the error.", "lab check": "This method passed its lab check on elemental metals. The main method differed from the measured residual resistivities of 67 solutes and vacancies, in 12 elemental metals, by 30% on average, where our limit for passing is 35%. The 6 vacancies were off by a factor of 1.6 on average (5 too high), and the 12 solutes in cobalt by a factor of 1.6 on average (11 too low). The worst was a magnetic solute, too low by a factor of 4.9 in r²SCAN, but within a quarter in three other functionals. The main method differed from 6 less certain values, among them Ru's only two, by a factor of 2.3 on average. We found no measurement for Rh, Ir or a compound.", "host": {"formula": "Pd2Al3", "structure": "D513", "space group": "P-3m1 (164)", "a, b and c in r²SCAN, Å": [4.218, 4.218, 5.163]}, "defects": [{"defect": "Al between the sites", "the added resistivity in the dilute limit, in µΩ·cm per at.%, as a mean over directions": {"r²SCAN": 4.82, "PBEsol": 4.58, "RPBE": 4.73, "LAK": 5.05}, "the methods' range, as % of their mean": 10, "that resistivity along each axis, in r²SCAN": {"a": 3.91, "c": 6.63}, "that resistivity from the small cell, in r²SCAN": {"relaxed": 4.94}, "the relaxed defect, in r²SCAN": {"nearest atoms' distances from it, Å (and those of their sites in the perfect crystal)": ["6 Al at 2.70 (2.55)", "2 Al at 2.85 (2.58)", "6 Pd at 2.93 (3.01)"], "largest move of a host atom, Å": 0.26, "swelling of the crystal at a fixed number of sites, Å³, from the stress": 6.4, "Bader charge, e": 0.81, "host atoms' median Bader charges, e": {"Pd": -2.72}}, "search": {"starts": 1}}, {"defect": "Pd between the sites", "the added resistivity in the dilute limit, in µΩ·cm per at.%, as a mean over directions": {"r²SCAN": 6.89, "PBEsol": 6.72, "RPBE": 6.32, "LAK": 6.57}, "the methods' range, as % of their mean": 9, "that resistivity along each axis, in r²SCAN": {"a": 6.43, "c": 7.83}, "that resistivity from the small cell, in r²SCAN": {"relaxed": 7.05}, "the relaxed defect, in r²SCAN": {"nearest atoms' distances from it, Å (and those of their sites in the perfect crystal)": ["6 Al at 2.64 (2.55)", "2 Al at 2.70 (2.58)", "6 Pd at 3.00 (3.01)"], "largest move of a host atom, Å": 0.12, "swelling of the crystal at a fixed number of sites, Å³, from the stress": 5.4, "Bader charge, e": -1.48, "host atoms' median Bader charges, e": {"Pd": -2.72}}, "search": {"starts": 1}}, {"defect": "a vacancy on the Al site 1a", "the added resistivity in the dilute limit, in µΩ·cm per at.%, as a mean over directions": {"r²SCAN": 14.6, "PBEsol": 13.4, "RPBE": 13.6, "LAK": 15.7}, "the methods' range, as % of their mean": 16, "that resistivity along each axis, in r²SCAN": {"a": 13.2, "c": 17.4}, "that resistivity from the small cell, in r²SCAN": {"relaxed": 14.5, "with the host's atoms left on their sites": 16.8}, "the relaxed defect, in r²SCAN": {"nearest atoms' distances from the empty site, Å (and those of their sites in the perfect crystal)": ["6 Pd at 2.55 (2.57)", "6 Al at 3.00 (3.05)"], "largest move of a host atom, Å": 0.04, "swelling of the crystal at a fixed number of sites, Å³, from the stress": -5.8}, "search": {"starts": 1}}, {"defect": "a vacancy on the Al site 2d", "the added resistivity in the dilute limit, in µΩ·cm per at.%, as a mean over directions": {"r²SCAN": 15.5, "PBEsol": 14.1, "RPBE": 14.3, "LAK": 16.5}, "the methods' range, as % of their mean": 16, "that resistivity along each axis, in r²SCAN": {"a": 11.6, "c": 23.2}, "that resistivity from the small cell, in r²SCAN": {"relaxed": 16.2, "with the host's atoms left on their sites": 23.6}, "the relaxed defect, in r²SCAN": {"nearest atoms' distances from the empty site, Å (and those of their sites in the perfect crystal)": ["1 Pd at 2.62 (2.52)", "1 Pd at 2.64 (2.64)", "3 Pd at 2.70 (2.64)", "3 Al at 2.74 (2.86)", "3 Al at 2.96 (3.05)"], "largest move of a host atom, Å": 0.12, "swelling of the crystal at a fixed number of sites, Å³, from the stress": -3.1}, "search": {"starts": 1}}, {"defect": "a vacancy on the Pd site", "the added resistivity in the dilute limit, in µΩ·cm per at.%, as a mean over directions": {"r²SCAN": 7.76, "PBEsol": 7.44, "RPBE": 7.18, "LAK": 7.73}, "the methods' range, as % of their mean": 8, "that resistivity along each axis, in r²SCAN": {"a": 6.73, "c": 9.82}, "that resistivity from the small cell, in r²SCAN": {"relaxed": 7.6, "with the host's atoms left on their sites": 8.08}, "the relaxed defect, in r²SCAN": {"nearest atoms' distances from the empty site, Å (and those of their sites in the perfect crystal)": ["1 Al at 2.47 (2.52)", "3 Al at 2.51 (2.57)", "1 Al at 2.56 (2.64)", "3 Al at 2.64 (2.64)", "3 Pd at 2.91 (2.93)"], "largest move of a host atom, Å": 0.08, "swelling of the crystal at a fixed number of sites, Å³, from the stress": -5.1}, "search": {"starts": 1}}, {"defect": "Al on the Pd site", "the added resistivity in the dilute limit, in µΩ·cm per at.%, as a mean over directions": {"r²SCAN": 7.89, "PBEsol": 7.44, "RPBE": 7.31, "LAK": 8.1}, "the methods' range, as % of their mean": 10, "that resistivity along each axis, in r²SCAN": {"a": 6.11, "c": 11.5}, "that resistivity from the small cell, in r²SCAN": {"relaxed": 8.07, "with the host's atoms left on their sites": 12.3}, "the relaxed defect, in r²SCAN": {"nearest atoms' distances from it, Å (and those of their sites in the perfect crystal)": ["1 Al at 2.63 (2.62)", "1 Al at 2.66 (2.55)", "3 Al at 2.68 (2.54)", "3 Pd at 2.76 (2.88)", "3 Al at 2.80 (2.68)"], "largest move of a host atom, Å": 0.17, "distance from the site's middle, Å": 0.09, "swelling of the crystal at a fixed number of sites, Å³, from the stress": 4.7, "Bader charge, e": 0.07, "host atoms' median Bader charges, e": {"Pd": -2.73}}, "search": {"starts": 1}}, {"defect": "Pd on the Al site 1a", "the added resistivity in the dilute limit, in µΩ·cm per at.%, as a mean over directions": {"r²SCAN": 12.7, "PBEsol": 12.0, "RPBE": 11.6, "LAK": 13.1}, "the methods' range, as % of their mean": 12, "that resistivity along each axis, in r²SCAN": {"a": 10.9, "c": 16.4}, "that resistivity from the small cell, in r²SCAN": {"relaxed": 13.0, "with the host's atoms left on their sites": 18.4}, "the relaxed defect, in r²SCAN": {"nearest atoms' distances from it, Å (and those of their sites in the perfect crystal)": ["3 Pd at 2.65 (2.49)", "3 Pd at 2.73 (2.68)", "3 Al at 2.75 (2.87)", "3 Al at 3.15 (3.24)"], "largest move of a host atom, Å": 0.16, "distance from the site's middle, Å": 0.31, "swelling of the crystal at a fixed number of sites, Å³, from the stress": 2.8, "Bader charge, e": -0.59, "host atoms' median Bader charges, e": {"Pd": -2.7}}, "search": {"starts": 1}}, {"defect": "Pd on the Al site 2d", "the added resistivity in the dilute limit, in µΩ·cm per at.%, as a mean over directions": {"r²SCAN": 11.3, "PBEsol": 10.7, "RPBE": 10.3, "LAK": 11.5}, "the methods' range, as % of their mean": 11, "that resistivity along each axis, in r²SCAN": {"a": 8.72, "c": 16.4}, "that resistivity from the small cell, in r²SCAN": {"relaxed": 11.4, "with the host's atoms left on their sites": 25.1}, "the relaxed defect, in r²SCAN": {"nearest atoms' distances from it, Å (and those of their sites in the perfect crystal)": ["3 Al at 2.65 (2.83)", "1 Pd at 2.68 (2.45)", "1 Pd at 2.76 (2.71)", "3 Pd at 2.79 (2.67)", "3 Al at 2.94 (3.09)"], "largest move of a host atom, Å": 0.23, "distance from the site's middle, Å": 0.07, "swelling of the crystal at a fixed number of sites, Å³, from the stress": 1.5, "Bader charge, e": -0.89, "host atoms' median Bader charges, e": {"Pd": -2.71}}, "search": {"starts": 1}}], "off its composition": {"about": "The host's chemical potentials are those of dilute vacancies and antisites (and of any self-interstitials that were calculated) at a low temperature. An excess is held by the commonest of them, as long as that has under 2% of its sites at 400 °C. Near that limit, or near a switch, several defects share it. In our tests the given value was then up to 45% off at that limit, and up to severalfold or more at a switch. No second phase is allowed for, so a real compound may not get that far off its composition.", "energies of formation at the exact composition, eV": {"Al between the sites": {"r²SCAN": 0.76, "PBEsol": 0.59, "RPBE": 0.65}, "Pd between the sites": {"r²SCAN": 0.66, "PBEsol": 0.57, "RPBE": 0.55}, "a vacancy on the Al site 1a": {"r²SCAN": 1.9, "PBEsol": 2.02, "RPBE": 1.61}, "a vacancy on the Al site 2d": {"r²SCAN": 2.27, "PBEsol": 2.32, "RPBE": 1.95}, "a vacancy on the Pd site": {"r²SCAN": 1.03, "PBEsol": 0.91, "RPBE": 0.86}, "Al on the Pd site": {"r²SCAN": 0.66, "PBEsol": 0.57, "RPBE": 0.55}, "Pd on the Al site 1a": {"r²SCAN": 2.84, "PBEsol": 2.86, "RPBE": 2.53}, "Pd on the Al site 2d": {"r²SCAN": 2.36, "PBEsol": 2.31, "RPBE": 2.05}}, "an excess of Pd": {"is held by": {"r²SCAN": "Pd between the sites", "PBEsol": "Pd between the sites", "RPBE": "Pd between the sites"}, "added resistivity in the dilute limit, µΩ·cm for each at.% more Pd": {"r²SCAN": 11.5, "PBEsol": 11.2, "RPBE": 10.5}}, "an excess of Al": {"is held by": {"r²SCAN": "Al on the Pd site", "PBEsol": "Al on the Pd site", "RPBE": "Al on the Pd site"}, "added resistivity in the dilute limit, µΩ·cm for each at.% more Al": {"r²SCAN": 7.89, "PBEsol": 7.44, "RPBE": 7.31}}}, "series": ["The resistivity of compounds for wiring that are off their composition", "The resistivity of self-interstitials in conductors for wiring", "The resistivity of vacancies in conductors for wiring", "The resistivity of antisites in conductors for wiring"], "structures, in r²SCAN": {"crystal": {"primitive vectors, Å": [[4.218, 0.0, 0.0], [-2.109, 3.6529, 0.0], [0.0, 0.0, 5.1626]], "atoms, Å": ["Al 0 0 0", "Al 0 2.4353 3.3336", "Al 2.109 1.2176 1.829", "Pd 0 2.4353 0.8108", "Pd 2.109 1.2176 4.3517"], "supercell, in primitive vectors": [[0, 0, -3], [4, 2, -1], [-2, -4, -1]]}, "Al between the sites": {"place in the crystal, Å": [0.0, 0.0, 2.581], "nearest atoms, from there": ["Al 0 0 0", "Al 2.236 -1.291 0.783", "Al 0 2.582 0.783", "Al 2.236 1.291 -0.783", "Al -2.236 1.291 -0.783", "Al -2.236 -1.291 0.783", "Al 0 -2.582 -0.783", "Al 0 0 2.846", "Al 0 0 -2.846", "Pd 2.047 -1.182 -1.729", "Pd 0 2.364 -1.729", "Pd 2.047 1.182 1.729", "Pd -2.047 1.182 1.729", "Pd -2.047 -1.182 -1.729", "Pd 0 -2.364 1.729", "Pd 2.123 -1.226 3.409", "Pd 0 2.451 3.409", "Pd 2.123 1.226 -3.409", "Pd -2.123 1.226 -3.409", "Pd -2.123 -1.226 3.409", "Pd 0 -2.451 -3.409"]}, "Pd between the sites": {"place in the crystal, Å": [0.0, 0.0, 2.581], "nearest atoms, from there": ["Pd 0 0 0", "Al 2.185 -1.261 0.773", "Al 0 2.523 0.773", "Al 2.185 1.261 -0.773", "Al -2.185 1.261 -0.773", "Al -2.185 -1.261 0.773", "Al 0 -2.523 -0.773", "Al 0 0 2.704", "Al 0 0 -2.704", "Pd 2.098 -1.211 -1.769", "Pd 0 2.422 -1.769", "Pd 2.098 1.211 1.769", "Pd -2.098 1.211 1.769", "Pd -2.098 -1.211 -1.769", "Pd 0 -2.422 1.769", "Pd 2.119 -1.223 3.406", "Pd 0 2.447 3.406", "Pd 2.119 1.223 -3.406", "Pd -2.119 1.223 -3.406", "Pd -2.119 -1.223 3.406", "Pd 0 -2.447 -3.406", "Al 0 -4.877 0.758", "Al 4.224 -2.438 -0.758", "Al -4.224 2.438 0.758", "Al 4.224 2.438 0.758", "Al 0 4.877 -0.758", "Al -4.224 -2.438 -0.758"]}, "a vacancy on the Al site 1a": {"place in the crystal, Å": [0.0, 0.0, 0.0], "nearest atoms, from there": ["Pd 2.095 -1.21 0.817", "Pd 2.095 1.21 -0.817", "Pd 0 2.419 0.817", "Pd -2.095 1.21 -0.817", "Pd 0 -2.419 -0.817", "Pd -2.095 -1.21 0.817", "Al 2.075 -1.198 -1.81", "Al 0 2.396 -1.81", "Al 2.075 1.198 1.81", "Al -2.075 1.198 1.81", "Al -2.075 -1.198 -1.81", "Al 0 -2.396 1.81", "Al 2.1 -1.213 3.331", "Al 2.1 1.213 -3.331", "Al 0 2.425 3.331", "Al -2.1 1.213 -3.331", "Al 0 -2.425 -3.331", "Al -2.1 -1.213 3.331", "Al 2.096 3.631 0", "Al 2.096 -3.631 0", "Al -4.193 0 0", "Al 4.193 0 0", "Al -2.096 3.631 0", "Al -2.096 -3.631 0"]}, "a vacancy on the Al site 2d": {"place in the crystal, Å": [0.0, 2.435, 3.334], "nearest atoms, from there": ["Pd 0 0 -2.616", "Pd 0 0 2.639", "Pd 2.157 -1.245 1.039", "Pd -2.157 -1.245 1.039", "Pd 0 2.49 1.039", "Al 2.01 -1.16 -1.464", "Al -2.01 -1.16 -1.464", "Al 0 2.32 -1.464", "Al 2.071 1.196 1.738", "Al 0 -2.391 1.738", "Al -2.071 1.196 1.738", "Al 2.106 1.216 -3.318", "Al 0 -2.432 -3.318", "Al -2.106 1.216 -3.318", "Al 2.087 3.641 -0.005", "Al 2.11 -3.628 -0.005", "Al -4.197 -0.013 -0.005", "Al 4.197 -0.013 -0.005", "Al -2.087 3.641 -0.005", "Al -2.11 -3.628 -0.005", "Al 2.096 -1.21 3.648", "Al -2.096 -1.21 3.648", "Al 0 2.42 3.648", "Pd 2.119 -1.224 -4.149", "Pd -2.119 -1.224 -4.149", "Pd 0 2.447 -4.149"]}, "a vacancy on the Pd site": {"place in the crystal, Å": [0.0, 2.435, 0.811], "nearest atoms, from there": ["Al 0 0 2.467", "Al 2.046 1.181 -0.848", "Al 0 -2.362 -0.848", "Al -2.046 1.181 -0.848", "Al 0 0 -2.561", "Al 2.113 -1.22 1.005", "Al -2.113 -1.22 1.005", "Al 0 2.44 1.005", "Pd 2.105 -1.216 -1.607", "Pd -2.105 -1.216 -1.607", "Pd 0 2.431 -1.607", "Pd 2.102 3.623 0.003", "Pd 2.087 -3.632 0.003", "Pd -4.189 0.009 0.003", "Pd 4.189 0.009 0.003", "Pd -2.102 3.623 0.003", "Pd -2.087 -3.632 0.003", "Pd 2.099 -1.212 3.52", "Pd -2.099 -1.212 3.52", "Pd 0 2.424 3.52", "Al 2.095 -1.209 -4.135", "Al -2.095 -1.209 -4.135", "Al 0 2.419 -4.135"]}, "Al on the Pd site": {"place in the crystal, Å": [0.0, 2.435, 0.811], "nearest atoms, from there": ["Al 0 0 -0.093", "Al 0 0 2.54", "Al 2.208 1.275 -0.934", "Al 0 -2.55 -0.934", "Al -2.208 1.275 -0.934", "Al 0 0 -2.749", "Al 2.214 -1.278 1.047", "Al -2.214 -1.278 1.047", "Al 0 2.556 1.047", "Pd 2.029 -1.171 -1.561", "Pd -2.029 -1.171 -1.561", "Pd 0 2.343 -1.561", "Pd 2.114 3.654 0", "Pd 2.107 -3.657 0", "Pd -4.221 0.004 0", "Pd 4.221 0.004 0", "Pd -2.114 3.654 0", "Pd -2.107 -3.657 0", "Pd 2.101 -1.213 3.527", "Pd -2.101 -1.213 3.527", "Pd 0 2.426 3.527", "Al 2.121 -1.224 -4.135", "Al -2.121 -1.224 -4.135", "Al 0 2.449 -4.135"]}, "Pd on the Al site 1a": {"place in the crystal, Å": [0.0, 0.0, 0.0], "nearest atoms, from there": ["Pd 0 0 0.306", "Pd 2.152 1.243 -0.83", "Pd -2.152 1.243 -0.83", "Pd 0 -2.485 -0.83", "Pd 2.247 -1.297 0.839", "Pd 0 2.595 0.839", "Pd -2.247 -1.297 0.839", "Al 2.005 1.158 1.784", "Al -2.005 1.158 1.784", "Al 0 -2.316 1.784", "Al 2.046 -1.182 -1.782", "Al 0 2.363 -1.782", "Al -2.046 -1.182 -1.782", "Al 2.116 1.222 -3.333", "Al -2.116 1.222 -3.333", "Al 0 -2.443 -3.333", "Al 2.141 -1.236 3.342", "Al 0 2.472 3.342", "Al -2.141 -1.236 3.342", "Al 2.117 3.668 -0.008", "Al 2.119 -3.667 -0.008", "Al -4.235 -0.001 -0.008", "Al 4.235 -0.001 -0.008", "Al -2.117 3.668 -0.008", "Al -2.119 -3.667 -0.008"]}, "Pd on the Al site 2d": {"place in the crystal, Å": [0.0, 2.435, 3.334], "nearest atoms, from there": ["Pd 0 0 -0.071", "Pd 0 0 2.689", "Al 1.959 -1.131 -1.458", "Al -1.959 -1.131 -1.458", "Al 0 2.262 -1.458", "Pd 0 0 -2.752", "Pd 2.208 -1.275 1.065", "Pd -2.208 -1.275 1.065", "Pd 0 2.549 1.065", "Al 2.046 1.182 1.67", "Al 0 -2.363 1.67", "Al -2.046 1.182 1.67", "Al 2.116 1.221 -3.375", "Al 0 -2.443 -3.375", "Al -2.116 1.221 -3.375", "Al 2.094 3.669 -0.004", "Al 2.13 -3.647 -0.004", "Al -4.224 -0.021 -0.004", "Al 4.224 -0.021 -0.004", "Al -2.094 3.669 -0.004", "Al -2.13 -3.647 -0.004", "Al 2.099 -1.212 3.664", "Al -2.099 -1.212 3.664", "Al 0 2.424 3.664", "Pd 2.139 -1.235 -4.17", "Pd -2.139 -1.235 -4.17", "Pd 0 2.47 -4.17"]}}, "run_times": ["r²SCAN relaxation of the perfect crystal (5 atoms): 21 s on 8 vCPUs (AMD EPYC).", "r²SCAN relaxations from several starts, without symmetry, in the DFT code, 8 runs (89 to 91 atoms): 563 to 854 s each on 16 vCPUs (AMD EPYC).", "r²SCAN search for lower electronic states in the DFT code, 8 runs (89 to 91 atoms): 330 to 907 s each on 16 vCPUs (AMD EPYC).", "PBEsol stresses of the perfect crystal, for its volume, in the DFT code (5 atoms): 26 s on 8 vCPUs (AMD EPYC).", "PBEsol search for lower electronic states in the DFT code, 8 runs (89 to 91 atoms): 186 to 355 s each on 16 vCPUs (AMD EPYC, Intel Xeon).", "RPBE stresses of the perfect crystal, for its volume, in the DFT code (5 atoms): 28 s on 8 vCPUs (AMD EPYC).", "RPBE search for lower electronic states in the DFT code, 8 runs (89 to 91 atoms): 165 to 321 s each on 16 vCPUs (AMD EPYC, Intel Xeon).", "r²SCAN relaxation, 8 runs (179 to 181 atoms): 105 to 322 s each on 16 vCPUs (AMD EPYC).", "r²SCAN residual resistivity in the DFT code, 22 runs (89 to 181 atoms): 89 to 343 s each on 16 vCPUs (AMD EPYC).", "PBEsol residual resistivity in the DFT code, 8 runs (179 to 181 atoms): 158 to 351 s each on 16 vCPUs (AMD EPYC, Intel Xeon).", "RPBE residual resistivity in the DFT code, 8 runs (179 to 181 atoms): 164 to 323 s each on 16 vCPUs (AMD EPYC, Intel Xeon).", "LAK stresses of the perfect crystal, for its volume, in the DFT code (5 atoms): 34 s on 8 vCPUs (Intel Xeon).", "LAK residual resistivity in the DFT code, 8 runs (179 to 181 atoms): 243 to 326 s each on 16 vCPUs (AMD EPYC).", "r²SCAN single point on the perfect supercell in the DFT code, 2 runs (90 to 180 atoms): 27 to 42 s each on 16 vCPUs (AMD EPYC).", "PBEsol single point on the perfect supercell in the DFT code (180 atoms): 31 s on 16 vCPUs (AMD EPYC).", "RPBE single point on the perfect supercell in the DFT code (180 atoms): 48 s on 16 vCPUs (AMD EPYC).", "r²SCAN stresses of the perfect crystal, for its volume, in the DFT code (5 atoms): 53 s on 8 vCPUs (Intel Xeon)."]}